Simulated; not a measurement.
{"formula": "Sc4In2CN", "space_group": "P-3m1", "property": "plasma frequency and Fermi velocity", "method": {"name": "r²SCAN", "program": "The DFT code and BoltzTraP2 26.3.1", "known_error": "In our tests on 28 metals, its plasma frequencies missed the measured ones by 13% in the median and were mostly too high, most of all in the magnets Fe and FeSn, at 1.7 and 2.6 times the measured."}, "notes": ["BoltzTraP2 interpolated the bands from 1057 irreducible k-points. The sums over the Fermi surface are at 300 K, without spin–orbit coupling. The plasma frequency is Drude's, unscreened. All electrons are taken to have one mean free path λ, which isn't calculated. Correlations that make electrons heavier are left out."], "values": {"plasma_frequency_eV": 4.05, "rms_fermi_velocity_1e5_m_per_s": 5.1, "resistivity_times_mean_free_path_1e-16_ohm_m2": 17.9, "lowest_plasma_frequency_eV": 0.75, "highest_plasma_frequency_eV": 4.93, "resistivity_times_mean_free_path_along_best_axis_1e-16_ohm_m2": 12.1, "resistivity_times_mean_free_path_along_worst_axis_1e-16_ohm_m2": 367}, "structure": {"cell": {"a": 3.307, "c": 15.052}, "sites": [["Sc", "2d", "1/3", "2/3", 0.0817], ["Sc", "2d", "1/3", "2/3", 0.4207], ["In", "2d", "1/3", "2/3", 0.7469], ["C", "1a", 0, 0, 0], ["N", "1b", 0, 0, 0.5]], "relaxed_in": "r²SCAN", "starting_structure": "a calculated one from the Open Quantum Materials Database"}, "ground_state": {"method": "r²SCAN", "program": "dft", "energy_above_hull_meV_per_atom": 59, "magnetic_order": "none"}, "notes_on_the_results": {"notes": ["The plasma frequency is 4.93 eV in the ab plane and 0.75 along c, with a root mean square of 4.05. On their own k-mesh, these sums have 0.43 states per eV and atom at the Fermi level.", "The resistivity times λ is 12.1 × 10⁻¹⁶ Ω m² in the ab plane and 367 along c, with a harmonic mean of 17.9."]}, "run_times": {"this_property": ["r²SCAN single point with band energies (8 atoms, 432 k-points, bands at 62 k-points): 20 s on 4 vCPUs (AMD EPYC).", "r²SCAN single point with band energies, 6 runs (8 atoms, 432 k-points): from 7 s (bands at 182 k-points) to 12 s (bands at 320 k-points) on 16 vCPUs (AMD EPYC), summing to 59 s.", "BoltzTraP2, band interpolation and Boltzmann transport, 4 runs (8 atoms, 4 bands): from 6 s (62 irreducible k-points) to 10 s (1,057 irreducible k-points) on 4 vCPUs (AMD EPYC), summing to 29 s.", "Together these used 19 vCPU-minutes."]}}